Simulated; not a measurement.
{"material": "amorphous C₆₅Si₂₈O₇ at 2.133 g/cm³", "family": "covalent amorphous films", "design": {"base": "C", "second": "Si", "second_percent": 28, "third": "O", "third_percent": 7, "fourth": null, "fourth_percent": 0, "packing": 76}, "nominal_atomic_percent": {"C": 65.0, "O": 7.0, "Si": 28.0}, "method": "One cell of this glass, which learned potentials quenched from the melt and DFT then relaxed. One cell's values scatter about the glass's. Springs hindered gas molecules from forming while it was hot, and O from bonding to C or H. The density is an input. So fast a quench leaves far more dangling bonds than a real film has, and the composition may really crystallise or unmix. VASP then calculated the cells in r²SCAN+rVV10 at one k-point, without spin. A cell counts as relaxed if no force is over 0.15 eV/Å. A learned potential proposes how the ions follow a strain or a field, and directions in which it slides are pinned. That can leave one cell's modulus a fifth too high. The moduli are Voigt's averages, an upper bound. Neighbours are counted within 0.4 Å of the sum of their covalent radii but not across four-membered rings, and their means are over the atoms other than hydrogen. The mean bond length averages each kind of bond's median, and leaves out bonds to hydrogen. The formation energy is from the elements' crystals and molecules, whose runs had their own cutoff and k-meshes, with no correction. The electrons' responses are plain r²SCAN's. The spectrum is of independent electrons on a finer mesh, with the empty bands raised by HSE06's shift. The index is at 633 nm, from ε∞ in a finite field, with that spectrum's dispersion. A defect's absorption can pull a cell's index below √ε∞.", "check_against_measurements": {"summary": "Against measurements on deposited films, at their measured densities, this method's mean error, and its root-mean-square error in a change, were: Young's modulus 15% high and 31% (9 cases, and 4 with no value); index 31% high and 76% (10 cases, and 7 with no value); dielectric constant κ 4% low and 23% (13 cases, and 1 with no value). Over amorphous materials of all sorts, they were 1% high and 2% for 50 bond lengths, and 1% high and 13% for 53 coordination numbers. The index did no better than predicting no change. No formation energy or thermal conductivity was compared.", "properties": {"Young's modulus": {"bar": "missed, with an error in a change of 31%, against a bar of 22% and 143% for predicting no change", "least_change_taken_as_resolved": "37%"}, "dielectric constant κ": {"bar": "missed, with an error in a change of 23%, against a bar of 15% and 40% for predicting no change", "least_change_taken_as_resolved": "27%"}, "mean bond length": {"bar": "missed, with an error in a change of 2.7% among films, against a bar of 2% and 22% for predicting no change", "least_change_taken_as_resolved": "4%"}, "mean coordination number": {"bar": "missed, with an error in a change of 13% (15% among films), against a bar of 10% and 69% for predicting no change", "least_change_taken_as_resolved": "17%"}}, "failed": {"refractive index": "an error in a change of 76%, against a bar of 3.5% and 18% for predicting no change"}}, "atoms_in_the_cell": {"C": 65, "O": 7, "Si": 28}, "density_g_per_cm3": 2.133, "youngs_modulus_gpa": 130.212, "mean_coordination": 3.22, "mean_bond_length_angstrom": 1.716, "formation_energy_ev_per_atom": 0.216, "pressure_gpa": -2.678, "bulk_modulus_gpa": 81.147, "shear_modulus_gpa": 52.822, "hse06_gap_between_levels_at_gamma_ev": 0.384, "failures": ["It gave no response to a field. Its gap in r²SCAN is under 0.25 eV, which is too narrow for a finite field."], "structure_from_the_learned_potential": {"cubic_cell_side_angstrom": 10.934, "positions_angstrom": {"C": [[10.576, 10.703, 8.708], [7.619, 2.26, 6.702], [5.096, 9.418, 4.95], [1.375, 0.982, 5.393], [2.952, 2.528, 0.544], [0.253, 1.078, 9.158], [3.191, 7.742, 6.604], [6.452, 7.363, 6.245], [6.626, 4.95, 6.394], [9.571, 8.341, 9.244], [1.406, 3.136, 3.066], [7.118, 10.032, 10.36], [9.081, 4.973, 0.27], [6.611, 3.433, 3.706], [7.997, 6.288, 3.825], [1.013, 4.546, 0.411], [8.497, 1.598, 7.584], [9.457, 1.079, 2.911], [8.065, 2.002, 5.32], [9.216, 1.126, 5.398], [0.503, 0.696, 4.325], [5.532, 1.7, 10.574], [9.872, 0.91, 1.541], [4.178, 10.841, 3.177], [3.648, 1.369, 1.244], [8.227, 1.397, 9.027], [5.851, 3.621, 2.555], [3.859, 0.64, 7.108], [10.049, 0.859, 4.216], [8.853, 1.869, 10.189], [9.443, 0.808, 6.782], [9.489, 7.387, 8.16], [9.996, 10.587, 7.429], [3.63, 4.069, 7.551], [0.904, 3.657, 4.285], [8.112, 8.194, 1.287], [6.335, 9.495, 2.882], [7.189, 9.259, 1.756], [1.068, 1.145, 10.301], [7.867, 2.004, 1.538], [6.789, 6.195, 6.926], [7.865, 5.376, 0.69], [8.217, 1.796, 2.888], [4.685, 3.074, 8.079], [1.011, 3.583, 10.331], [4.837, 0.912, 0.629], [1.746, 2.362, 10.663], [0.292, 3.739, 7.008], [3.24, 5.22, 8.006], [5.546, 10.82, 1.202], [0.054, 4.68, 4.75], [7.516, 4.42, 8.942], [6.687, 10.098, 0.716], [5.284, 10.386, 2.461], [7.592, 2.392, 4.009], [8.849, 1.494, 0.681], [0.135, 8.097, 5.825], [6.268, 9.065, 4.187], [10.736, 9.53, 0.066], [3.044, 3.009, 6.716], [3.292, 0.827, 2.502], [10.448, 9.498, 9.632], [10.865, 4.84, 6.236], [4.092, 10.307, 4.494], [3.885, 2.039, 7.243]], "O": [[5.746, 6.456, 1.844], [3.381, 5.113, 2.087], [7.126, 7.24, 9.592], [5.244, 9.169, 7.856], [10.576, 8.749, 2.762], [1.867, 8.097, 3.987], [5.115, 5.654, 4.162]], "Si": [[0.486, 0.168, 0.857], [5.175, 10.767, 7.902], [4.537, 3.143, 9.988], [6.625, 0.609, 9.482], [2.317, 6.614, 7.606], [9.568, 8.857, 6.574], [8.015, 8.428, 10.287], [2.275, 3.962, 1.655], [6.547, 4.59, 10.517], [10.922, 6.634, 7.023], [1.97, 8.61, 5.598], [2.776, 10.823, 5.783], [6.577, 3.557, 7.528], [1.519, 1.245, 2.861], [6.405, 2.801, 0.988], [7.534, 7.91, 4.943], [4.903, 5.255, 2.6], [10.57, 5.671, 1.11], [1.413, 2.746, 5.89], [9.043, 3.744, 9.764], [0.033, 3.069, 8.72], [4.91, 8.317, 6.449], [10.024, 5.804, 3.558], [7.801, 6.273, 8.46], [0.245, 7.787, 3.962], [6.59, 5.05, 4.617], [10.068, 8.226, 1.272], [7.403, 6.594, 2.0]]}}, "structure_relaxed_by_dft": {"cubic_cell_side_angstrom": 10.934, "positions_angstrom": {"C": [[10.577, 10.737, 8.726], [7.618, 2.286, 6.694], [5.108, 9.394, 4.941], [1.329, 0.907, 5.435], [2.957, 2.545, 0.548], [0.246, 1.112, 9.158], [3.227, 7.644, 6.614], [6.462, 7.371, 6.236], [6.619, 4.992, 6.38], [9.566, 8.362, 9.239], [1.384, 3.072, 3.037], [7.124, 10.045, 10.362], [9.085, 4.97, 0.254], [6.585, 3.462, 3.69], [8.016, 6.306, 3.814], [1.011, 4.567, 0.411], [8.496, 1.636, 7.58], [9.434, 1.078, 2.905], [8.04, 2.002, 5.311], [9.184, 1.108, 5.389], [0.488, 0.634, 4.324], [5.519, 1.747, 10.573], [9.856, 0.936, 1.517], [4.176, 10.818, 3.163], [3.647, 1.379, 1.255], [8.218, 1.407, 9.03], [5.822, 3.651, 2.531], [3.894, 0.669, 7.067], [10.027, 0.843, 4.213], [8.832, 1.895, 10.172], [9.416, 0.799, 6.783], [9.498, 7.386, 8.153], [9.972, 10.584, 7.443], [3.59, 4.039, 7.636], [0.902, 3.591, 4.247], [8.14, 8.202, 1.284], [6.348, 9.488, 2.874], [7.208, 9.263, 1.759], [1.032, 1.175, 10.337], [7.868, 2.052, 1.536], [6.797, 6.223, 6.949], [7.859, 5.382, 0.666], [8.199, 1.808, 2.884], [4.724, 3.07, 8.048], [1.019, 3.61, 10.321], [4.842, 0.941, 0.64], [1.746, 2.375, 10.672], [0.253, 3.714, 6.999], [3.254, 5.124, 8.354], [5.548, 10.83, 1.193], [0.081, 4.642, 4.722], [7.501, 4.437, 8.931], [6.696, 10.115, 0.715], [5.28, 10.365, 2.443], [7.562, 2.4, 4.005], [8.84, 1.53, 0.678], [0.193, 8.098, 5.839], [6.282, 9.039, 4.184], [10.769, 9.499, 0.067], [3.012, 3.04, 6.727], [3.295, 0.811, 2.506], [10.458, 9.533, 9.638], [10.882, 4.819, 6.21], [4.116, 10.304, 4.485], [3.911, 2.066, 7.192]], "O": [[5.743, 6.479, 1.812], [3.346, 5.129, 2.085], [7.114, 7.244, 9.613], [5.23, 9.169, 7.864], [10.601, 8.719, 2.773], [1.913, 8.073, 4.007], [5.085, 5.694, 4.134]], "Si": [[0.472, 0.165, 0.879], [5.149, 10.768, 7.928], [4.504, 3.221, 9.96], [6.598, 0.626, 9.493], [2.397, 6.454, 7.583], [9.621, 8.833, 6.592], [8.011, 8.438, 10.294], [2.268, 3.961, 1.649], [6.494, 4.653, 10.498], [0.052, 6.617, 7.024], [2.027, 8.57, 5.634], [2.819, 10.819, 5.748], [6.577, 3.582, 7.508], [1.491, 1.124, 2.812], [6.4, 2.825, 0.973], [7.568, 7.909, 4.946], [4.883, 5.282, 2.574], [10.552, 5.688, 1.098], [1.362, 2.655, 5.954], [9.034, 3.773, 9.722], [0.038, 3.094, 8.715], [4.921, 8.296, 6.46], [10.036, 5.771, 3.534], [7.816, 6.288, 8.468], [0.278, 7.766, 3.984], [6.57, 5.106, 4.594], [10.098, 8.202, 1.268], [7.411, 6.596, 1.983]]}}, "run_times": ["melt and quenches on learned NEPs in LAMMPS, and an anneal on PET-MAD-S 1.6, 6 runs (100 atoms): 5,025 to 5,323 s each on 4 vCPUs (AMD EPYC).", "r²SCAN+rVV10 relaxation in VASP, 4 runs (100 atoms): 313 to 939 s each on 16 vCPUs (AMD EPYC, Intel Xeon).", "a step, with no result, 2 runs: 90 to 109 s each on 16 vCPUs (AMD EPYC).", "r²SCAN+rVV10 elastic constants in VASP, 4 runs (100 atoms): 698 to 1,892 s each on 16 vCPUs (AMD EPYC, Intel Xeon).", "HSE06 levels in VASP, 2 runs (100 atoms): 99 to 104 s each on 16 vCPUs (AMD EPYC).", "r²SCAN optical spectrum in VASP, 2 runs (100 atoms): 304 to 494 s each on 16 vCPUs (AMD EPYC)."]}